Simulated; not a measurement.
{"formula": "Hf5C4N", "space_group": "Immm", "property": "plasma frequency and Fermi velocity", "method": {"name": "r²SCAN", "program": "The DFT code and BoltzTraP2 26.3.1", "known_error": "In our tests on 28 metals, its plasma frequencies missed the measured ones by 13% in the median and were mostly too high, most of all in the magnets Fe and FeSn, at 1.7 and 2.6 times the measured."}, "notes": ["BoltzTraP2 interpolated the bands from 268 irreducible k-points. The sums over the Fermi surface are at 300 K, without spin–orbit coupling. The plasma frequency is Drude's, unscreened. All electrons are taken to have one mean free path λ, which isn't calculated. Correlations that make electrons heavier are left out."], "structure": {"cell": {"a": 3.268, "b": 4.615, "c": 16.346}, "sites": [["Hf", "2a", 0, 0, 0], ["Hf", "4i", 0, 0, 0.2], ["Hf", "4i", 0, 0, 0.3982], ["C", "4j", 0.5, 0, 0.0986], ["C", "4j", 0.5, 0, 0.3018], ["N", "2d", 0.5, 0, 0.5]], "relaxed_in": "r²SCAN", "starting_structure": "a calculated one from the Alexandria database"}, "values": {"plasma_frequency_eV": 4.49, "rms_fermi_velocity_1e5_m_per_s": 8.26, "resistivity_times_mean_free_path_1e-16_ohm_m2": 20.8, "lowest_plasma_frequency_eV": 3.9, "highest_plasma_frequency_eV": 5.05, "resistivity_times_mean_free_path_along_best_axis_1e-16_ohm_m2": 17.2, "resistivity_times_mean_free_path_along_worst_axis_1e-16_ohm_m2": 26.6}, "ground_state": {"method": "r²SCAN", "program": "dft", "energy_above_hull_meV_per_atom": 0, "magnetic_order": "none"}, "notes_on_the_results": {"notes": ["The plasma frequency is 5.05 eV along b, 4.45 along a and 3.90 along c, with a root mean square of 4.49. On their own k-mesh, these sums have 0.14 states per eV and atom at the Fermi level.", "The resistivity times λ is 17.2 × 10⁻¹⁶ Ω m² along b, 20.7 along a and 26.6 along c, with a harmonic mean of 20.8."]}, "run_times": {"this_property": ["r²SCAN single point with band energies (10 atoms, 400 k-points, bands at 103 k-points): 22 s on 4 vCPUs (AMD EPYC).", "r²SCAN single point with band energies, 2 runs (10 atoms, 400 k-points): 12 s (bands at 268 k-points) and 14 s (bands at 320 k-points) on 16 vCPUs (AMD EPYC).", "BoltzTraP2, band interpolation and Boltzmann transport, 2 runs (10 atoms, 5 bands): 9 s (268 irreducible k-points) and 10 s (103 irreducible k-points) on 4 vCPUs (Intel Xeon).", "Together these used 9.7 vCPU-minutes."]}}